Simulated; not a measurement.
{"material": "amorphous SiO₂/largely crystalline HfO₂ with an oxide layer of 50% Be and 50% La, at 3.6×10¹⁴ cations/cm²", "family": "thinner and thicker dipole layers between amorphous silica and largely crystalline hafnia", "design": {"dopant": "La", "codopant": "Be", "share": 50, "cations": 4}, "added_cations_1e14_per_cm2": {"Be": 1.81, "La": 1.81}, "method": "Learned potentials made this structure. NEP89 quenched the two films, and PET-MAD relaxed them, and then, with every mass set to 25 u, melted the middle of the stack at 5000 K, held it at 3200 K for 4.5 ps, cooled it to 1400 K in 9 ps and then to 100 K, and relaxed it. r²SCAN at 500 eV (PAW, Γ point, dipole correction) then relaxed it for up to 12 steps, towards 0.12 eV/Å. Atoms tagged 0 stayed where the potentials put them, and those tagged 2 moved as one body. The undoped stacks' and crystalline oxides' values were calculated beforehand in the DFT code, with the same PAW files. A threshold shift is the vacuum step of a blank, which is the same stack with a layer of HfO₂, less this stack's. The blank's layer has as many cations as this one. What HSE06 adds to the blank is taken from a blank with eight. No cell was tested for whether bonds still join the silica to the hafnia.", "check_against_measurements": "At this dose the method failed its check. With La, Al and Y, mean shifts from the blank were 0.165 V off, where predicting no shift gives 0.166, though the three came out in the measured order. From the stack with no layer, which wasn't the check's zero, they were 0.05 V off. The measured values were interpolated or scaled from other doses, and the other elements and quantities are unchecked at this one. No measured shift was compared for Be. Measured with La alone, in other stacks: −55 mV for each 10¹⁴/cm² (Suarez-Segovia et al., IEEE Electron Device Letters), and −0.35 V from a cap of unknown dose (Sato et al., VLSI Symposium 2008).", "limits": "There is no silicon channel, gate metal or fixed charge, and the layer was put at the interface by hand. The potentials have no explicit long-range electrostatics. PET-MAD's energies favour large dipoles more than r²SCAN's do, so it probably exaggerates differences between layers. The slab's free faces can set its gap. The melt's height is fixed by an assumed volume for each oxide, which the added thickness mostly repeats.", "note": "This is one small glass. Its step scatters from glass to glass by 0.6 to 1.2 V, depending on the layer, so only the mean of many is a prediction. A state's shares are as the DFT code divides it among the atoms, and another division would give other shares.", "zero_of_the_shifts": "The blank only adds HfO₂ to HfO₂, which should shift nothing, yet its vacuum step lies 0.21 ± 0.05 V from that of the stack with no layer, for an unknown cause. So the zero of these shifts is unsure by about that much, and those from the blank were mostly more negative than the measured ones.", "threshold_shift_of_all_cells_V": {"mean": -0.301, "standard_error": 0.077, "cells": 127, "mean_from_the_stack_with_no_layer": -0.089}, "r2SCAN": {"vacuum_step_hafnia_less_silica_eV": -1.223, "slab_gap_eV": 4.01, "highest_filled_state_shares": {"O": 0.91, "Si": 0.01, "Hf": 0.03, "La": 0.05, "Be": 0.0}, "lowest_empty_state_shares": {"O": 0.4, "Si": 0.0, "Hf": 0.6, "La": 0.0, "Be": 0.0}, "threshold_shift_V": -0.168, "largest_force_left_eV_per_angstrom": 0.057, "dopants": {"Be": {"effective_coordination_number": 3.37, "oxygen_bond_angstrom": 1.611, "share_of_its_oxygens_on_Si": 0.29, "share_of_its_oxygens_on_Hf": 1.0}, "La": {"effective_coordination_number": 4.9, "oxygen_bond_angstrom": 2.371, "share_of_its_oxygens_on_Si": 0.6, "share_of_its_oxygens_on_Hf": 0.8}}, "Si_O_Si_bridges": 40, "oxygens_on_one_Si": 15, "O_O_bonds": 0}, "structure_from_the_learned_potentials": {"cell_angstrom": [10.5, 10.5, 28.0], "elements": "O O O O O O O O O O Si O O Si O Si O Si Si Si O O Si O Si Si O O O O O O O O O Si Si Si Si O O O O Si Si Si Si O O O O O O Si O Si Si Si O Si Si O O O Si O O O O O O O O O Hf O O Hf O O O O Hf Hf O Hf Hf O O O O O O O Hf Hf Hf O O O Hf O O O O Hf O O O O O Hf Hf O O O O Hf O O O Hf Hf O O Hf Hf O O O Hf O Hf O O Hf Hf O Hf O Hf O O O O La Be O O O La Be O", "tags": "111111010110011001101100110001111110100000001100101011010100010101000000212212122222111121121111122112211112221212222211212122112222211111212211111111111", "positions_angstrom": [[9.121, 8.209, 12.787], [3.31, 6.273, 12.681], [8.435, 9.622, 10.44], [0.289, 10.22, 11.024], [1.057, 6.807, 10.345], [0.221, 4.458, 11.006], [4.453, 9.65, 6.942], [9.562, 2.988, 12.997], [8.537, 1.467, 6.493], [8.97, 6.498, 10.937], [3.697, 5.12, 11.624], [7.376, 3.233, 5.18], [0.946, 4.693, 7.182], [9.725, 1.335, 18.056], [5.558, 0.221, 10.869], [6.876, 3.673, 9.104], [5.668, 2.308, 6.705], [5.431, 9.969, 12.366], [1.471, 3.302, 10.66], [7.638, 4.477, 6.221], [7.32, 6.02, 12.756], [6.998, 2.098, 9.546], [7.037, 1.801, 5.965], [3.736, 7.984, 9.001], [10.468, 4.267, 12.864], [9.854, 10.086, 9.74], [4.227, 7.091, 6.594], [0.634, 2.072, 6.773], [2.06, 8.692, 7.075], [3.893, 9.268, 15.297], [1.363, 4.15, 13.607], [3.646, 5.757, 10.123], [5.417, 0.362, 13.804], [1.057, 2.043, 11.451], [9.884, 5.729, 13.242], [10.15, 5.696, 7.206], [8.299, 9.469, 12.092], [1.544, 3.213, 7.511], [5.978, 0.838, 9.352], [6.539, 0.26, 5.588], [0.088, 8.867, 8.908], [5.784, 6.479, 8.571], [7.687, 3.846, 7.719], [4.573, 2.698, 7.831], [6.43, 5.542, 11.49], [4.712, 6.852, 9.682], [0.469, 8.68, 7.326], [9.09, 5.178, 6.08], [5.742, 6.945, 10.941], [5.279, 3.87, 8.746], [6.78, 9.092, 12.448], [10.352, 9.984, 6.55], [2.818, 3.813, 11.352], [4.724, 0.191, 15.293], [9.738, 0.863, 8.68], [8.791, 6.656, 12.529], [5.798, 6.813, 6.963], [10.253, 5.961, 10.157], [4.536, 1.378, 8.787], [9.944, 0.983, 7.08], [3.575, 8.362, 7.412], [0.094, 6.667, 15.783], [6.461, 5.6, 6.134], [0.677, 1.308, 14.78], [6.073, 9.755, 6.805], [4.194, 8.918, 12.521], [9.519, 5.755, 8.699], [6.605, 8.215, 6.653], [3.15, 3.108, 7.17], [6.627, 10.364, 8.221], [1.504, 2.949, 9.099], [10.481, 7.232, 6.808], [4.645, 1.339, 21.002], [9.81, 5.236, 19.078], [1.142, 8.06, 22.392], [1.14, 9.314, 20.809], [2.916, 10.091, 19.075], [6.391, 5.476, 21.292], [0.622, 1.884, 17.425], [1.145, 6.589, 21.004], [6.391, 4.101, 22.762], [8.139, 9.316, 20.809], [9.892, 5.478, 21.292], [4.644, 2.809, 22.394], [4.221, 7.686, 17.73], [1.246, 3.462, 18.754], [8.085, 9.224, 18.549], [10.033, 0.109, 19.122], [8.142, 6.592, 21.002], [4.701, 5.025, 17.199], [1.405, 4.582, 17.186], [1.145, 4.063, 20.812], [6.341, 5.228, 19.201], [6.409, 0.136, 19.113], [1.105, 9.146, 18.6], [6.247, 6.671, 17.206], [0.03, 1.124, 12.835], [2.894, 1.661, 22.82], [2.892, 4.102, 22.77], [8.312, 0.703, 17.459], [8.004, 4.117, 18.706], [9.887, 1.663, 22.819], [2.894, 6.913, 22.82], [2.771, 6.235, 15.443], [6.454, 2.696, 18.216], [1.895, 10.111, 15.019], [1.856, 8.109, 14.181], [6.392, 9.353, 22.767], [8.142, 1.344, 20.993], [4.642, 6.591, 21.0], [6.387, 8.116, 18.772], [9.89, 0.226, 21.293], [2.886, 6.143, 17.468], [6.391, 6.91, 22.819], [9.892, 6.912, 22.818], [4.648, 9.316, 20.807], [4.639, 4.064, 20.811], [2.892, 0.227, 21.292], [9.737, 8.155, 18.859], [9.461, 2.687, 18.912], [1.141, 1.339, 21.009], [9.7, 6.63, 17.451], [4.644, 8.06, 22.392], [5.576, 7.014, 15.373], [2.892, 9.354, 22.761], [8.142, 2.81, 22.388], [4.764, 9.415, 18.599], [1.636, 10.337, 13.074], [8.142, 4.068, 20.806], [6.397, 1.66, 22.817], [8.141, 8.061, 22.393], [9.89, 4.104, 22.763], [6.394, 0.224, 21.291], [2.951, 5.101, 19.237], [8.753, 0.284, 12.846], [3.97, 7.433, 14.262], [4.691, 3.759, 18.728], [1.412, 7.259, 18.151], [1.142, 2.812, 22.396], [3.398, 1.154, 15.373], [2.893, 5.474, 21.297], [9.887, 9.354, 22.764], [8.054, 7.889, 17.0], [0.974, 9.644, 16.727], [7.201, 4.658, 10.339], [1.968, 3.055, 15.439], [1.356, 6.908, 15.032], [3.056, 2.633, 18.525], [5.534, 0.24, 16.753], [7.971, 5.36, 17.135], [1.876, 8.542, 11.687], [6.666, 1.14, 17.808], [5.202, 4.62, 12.013]]}, "structure_after_r2SCAN": {"cell_angstrom": [10.5, 10.5, 28.0], "elements": "O O O O O O O O O O Si O O Si O Si O Si Si Si O O Si O Si Si O O O O O O O O O Si Si Si Si O O O O Si Si Si Si O O O O O O Si O Si Si Si O Si Si O O O Si O O O O O O O O O Hf O O Hf O O O O Hf Hf O Hf Hf O O O O O O O Hf Hf Hf O O O Hf O O O O Hf O O O O O Hf Hf O O O O Hf O O O Hf Hf O O Hf Hf O O O Hf O Hf O O Hf Hf O Hf O Hf O O O O La Be O O O La Be O", "tags": "111111010110011001101100110001111110100000001100101011010100010101000000212212122222111121121111122112211112221212222211212122112222211111212211111111111", "positions_angstrom": [[9.069, 8.232, 12.768], [3.255, 6.281, 12.575], [8.37, 9.585, 10.384], [0.184, 10.238, 11.014], [1.067, 6.79, 10.3], [0.184, 4.474, 10.983], [4.453, 9.65, 6.942], [9.477, 3.018, 12.958], [8.537, 1.467, 6.493], [8.968, 6.546, 10.912], [3.667, 5.105, 11.563], [7.376, 3.233, 5.18], [0.946, 4.693, 7.182], [9.605, 1.365, 17.871], [5.549, 0.218, 10.839], [6.876, 3.673, 9.104], [5.668, 2.308, 6.705], [5.398, 9.95, 12.307], [1.431, 3.315, 10.646], [7.638, 4.477, 6.221], [7.306, 6.007, 12.736], [7.001, 2.098, 9.545], [7.037, 1.801, 5.965], [3.736, 7.984, 9.001], [10.414, 4.274, 12.817], [9.791, 10.071, 9.712], [4.227, 7.091, 6.594], [0.634, 2.072, 6.773], [2.06, 8.692, 7.075], [3.82, 9.278, 15.197], [1.319, 4.149, 13.529], [3.648, 5.704, 10.045], [5.381, 0.357, 13.718], [0.969, 2.064, 11.41], [9.863, 5.744, 13.19], [10.15, 5.696, 7.206], [8.234, 9.464, 12.043], [1.544, 3.213, 7.511], [5.978, 0.838, 9.352], [6.539, 0.26, 5.588], [0.088, 8.867, 8.908], [5.784, 6.479, 8.571], [7.687, 3.846, 7.719], [4.573, 2.698, 7.831], [6.402, 5.525, 11.486], [4.698, 6.835, 9.666], [0.469, 8.68, 7.326], [9.09, 5.178, 6.08], [5.702, 6.922, 10.943], [5.279, 3.87, 8.746], [6.724, 9.047, 12.394], [10.352, 9.984, 6.55], [2.796, 3.791, 11.319], [4.65, 0.2, 15.179], [9.738, 0.863, 8.68], [8.761, 6.676, 12.504], [5.798, 6.813, 6.963], [10.245, 5.972, 10.147], [4.536, 1.378, 8.787], [9.944, 0.983, 7.08], [3.575, 8.362, 7.412], [-0.028, 6.791, 15.604], [6.461, 5.6, 6.134], [0.588, 1.302, 14.695], [6.073, 9.755, 6.805], [4.148, 8.917, 12.439], [9.519, 5.755, 8.699], [6.605, 8.215, 6.653], [3.15, 3.108, 7.17], [6.627, 10.364, 8.221], [1.504, 2.949, 9.099], [10.481, 7.232, 6.808], [4.526, 1.361, 20.818], [9.72, 5.233, 18.902], [1.024, 8.082, 22.208], [1.021, 9.336, 20.625], [2.808, 10.124, 18.903], [6.272, 5.498, 21.107], [0.495, 1.949, 17.262], [1.026, 6.61, 20.82], [6.272, 4.123, 22.578], [8.02, 9.338, 20.625], [9.773, 5.499, 21.108], [4.525, 2.83, 22.209], [4.111, 7.699, 17.602], [1.06, 3.55, 18.574], [7.978, 9.255, 18.355], [9.923, 0.144, 18.936], [8.023, 6.613, 20.818], [4.562, 5.035, 17.023], [1.23, 4.666, 17.007], [1.026, 4.085, 20.628], [6.222, 5.269, 19.006], [6.3, 0.168, 18.953], [0.995, 9.179, 18.436], [6.16, 6.682, 17.073], [-0.071, 1.148, 12.777], [2.775, 1.683, 22.635], [2.773, 4.124, 22.586], [8.192, 0.737, 17.281], [7.875, 4.134, 18.525], [9.768, 1.684, 22.635], [2.775, 6.934, 22.636], [2.648, 6.299, 15.303], [6.328, 2.724, 18.053], [1.828, 10.126, 14.886], [1.776, 8.158, 14.017], [6.273, 9.374, 22.583], [8.024, 1.366, 20.809], [4.523, 6.613, 20.816], [6.284, 8.154, 18.6], [9.771, 0.248, 21.108], [2.771, 6.184, 17.305], [6.272, 6.932, 22.635], [9.773, 6.934, 22.634], [4.529, 9.337, 20.623], [4.52, 4.085, 20.627], [2.773, 0.248, 21.108], [9.62, 8.184, 18.689], [9.321, 2.704, 18.745], [1.022, 1.361, 20.825], [9.606, 6.666, 17.275], [4.525, 8.082, 22.207], [5.479, 7.017, 15.243], [2.774, 9.375, 22.577], [8.023, 2.832, 22.204], [4.649, 9.44, 18.427], [1.618, 10.421, 12.955], [8.023, 4.09, 20.622], [6.278, 1.681, 22.632], [8.022, 8.083, 22.209], [9.772, 4.126, 22.579], [6.276, 0.246, 21.107], [2.817, 5.126, 19.06], [8.639, 0.307, 12.774], [3.896, 7.451, 14.142], [4.546, 3.774, 18.54], [1.292, 7.298, 17.982], [1.023, 2.834, 22.212], [3.331, 1.16, 15.23], [2.774, 5.496, 21.112], [9.768, 9.375, 22.58], [7.942, 7.913, 16.832], [0.863, 9.686, 16.575], [7.2, 4.653, 10.346], [1.898, 3.052, 15.379], [1.25, 6.964, 14.864], [2.9, 2.714, 18.239], [5.449, 0.262, 16.627], [7.878, 5.379, 16.966], [1.844, 8.607, 11.563], [6.555, 1.168, 17.661], [5.166, 4.606, 11.993]]}, "run_times": ["melt and quench of 2 cells with the learned potential PET-MAD, 64 runs (153 atoms): 1,815 to 4,744 s each on 4 vCPUs (AMD EPYC, Intel Xeon).", "r²SCAN relaxation, 127 runs (153 atoms): 96 to 649 s each on 16 vCPUs (AMD EPYC, Intel Xeon).", "HSE06 single point, 4 runs (153 atoms): 370 to 755 s each on 16 vCPUs (AMD EPYC, Intel Xeon)."]}